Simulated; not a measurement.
{"formula": "Pb2OClF", "space_group": "Cmme", "property": "Bader charges", "method": {"name": "r²SCAN, with Bader's analysis of the density", "program": "our DFT code", "known_error": "In our tests on over 100 crystals, our DFT code's and VASP's mean charges of an element differed by 0.01 e in the median, and by about 0.3 e at most, in perchlorates, where our DFT code's match a calculation with all the electrons."}, "notes": ["A Bader charge is not an oxidation state: in a salt it's usually smaller, and in an alloy it also counts how the atoms share the space.", "Our own script averages the atoms' charges, and gives any maximum of the density on a bond between two like atoms of a non-metal or metalloid to those atoms.", "The values leave out spin–orbit coupling.", "The remaining notes are on the crystal's structure and ground state.", "The gap in r²SCAN is typically 20 to 30% too narrow, by our tests.", "With spin–orbit coupling a gap in r²SCAN is usually too narrow, so it needn't be nearer the real one than the gap without."], "structure": {"cell": {"a": 5.757, "b": 12.635, "c": 5.784}, "sites": [["Pb", "8m", 0, 0.1025, 0.2204], ["O", "4a", 0.25, 0, 0], ["Cl", "4g", 0, 0.25, 0.7845], ["F", "4b", 0.25, 0, 0.5]], "relaxed_in": "r²SCAN", "starting_structure": "a measured one from the Crystallography Open Database"}, "values": {"mean_charges_e": {"Pb": 1.4, "O": -1.24, "Cl": -0.77, "F": -0.8}, "mean_basin_volumes_Å3": {"Pb": 23.2, "O": 13.8, "Cl": 30.8, "F": 14.2}}, "ground_state": {"method": "r²SCAN", "program": "our DFT code", "energy_above_hull_meV_per_atom": 0, "magnetic_order": "none"}, "run_times": {"this_property": ["Our DFT code, r²SCAN single point with Bader charges (10 atoms, 200 k-points): 15 s on 4 vCPUs (AMD EPYC)."]}}